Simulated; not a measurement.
{"formula": "YCu2", "space_group": "Imma", "property": "the elastic constants, and the bulk, shear and Young's moduli, in a hybrid", "method": {"name": "small strains in a hybrid, starting from the crystal as relaxed in HSEsol", "program": "dft", "run_in": "HSEsol", "as_run": ["The DFT code strained the relaxed crystal in HSEsol. Its stresses are corrected for a coarse k-mesh by runs of r²SCAN. r²SCAN has next to no gap there, so that correction is rough."], "in_general": "The crystal is strained slightly along each independent direction, in the hybrid that relaxed it and its own magnetic order. Each cell's atoms are relaxed on a coarse k-mesh, and r²SCAN's change of stress on a fine one corrects for that, except in a magnetic or correlated insulator, or where a strain nearly closes r²SCAN's gap. The moduli are Hill's means at 0 K. The DFT code relaxes the crystal and each strained cell's atoms, and gives the stresses. Our own scripts combine them and fit the constants."}, "caution": "Some of these results are doubtful; see the notes after them.", "values": {"bulk_modulus_in_GPa": 86, "shear_modulus_in_GPa": 17, "Young's_modulus_in_GPa": 48}, "structure": {"cell": {"a": 4.408, "b": 6.724, "c": 7.075}, "sites": [["Y", "4e", 0, 0.25, 0.0462], ["Cu", "8h", 0, 0.0562, 0.6658]], "relaxed_in": "HSEsol", "starting_structure": "a measured one from the Crystallography Open Database"}, "notes_on_the_results": {"notes": ["The DFT code strained the relaxed crystal in HSEsol. Its stresses are corrected for a coarse k-mesh by runs of r²SCAN. r²SCAN has next to no gap there, so that correction is rough.", "Elastic constants in GPa (atoms relaxed under strains of about 2%, x along a and y in the plane of a and b): C₁₁ = 135, C₁₂ = 55.7, C₁₃ = 83.5, C₂₂ = 117, C₂₃ = 62.7, C₃₃ = 129, C₄₄ = 17.5, C₅₅ = 27.1, C₆₆ = 4.4.", "A polycrystal, by Hill's mean: bulk modulus 86.3 GPa, shear modulus 17.2 GPa, Young's modulus 48.3 GPa, Poisson's ratio 0.41. The crystal is so anisotropic that the mean is only a rough guide, since Reuss's and Voigt's bounds put the shear modulus between 12.7 and 21.7 GPa.", "With 192 k-points on the coarse mesh in place of 144, the bulk and shear moduli are 86.4 and 17.9 GPa, and single strains' stiffnesses move by up to 24%.", "Held at the hybrid's lattice and not its own, and with its atoms relaxed, r²SCAN gives a bulk modulus of 92.5 GPa and a shear modulus of 21.8 GPa."], "on_the_method": {"caveats": ["With 192 k-points on the coarse mesh in place of 144, the bulk and shear moduli are 86.4 and 17.9 GPa, and single strains' stiffnesses move by up to 24%."]}}, "run_times": {"this_calculation": ["r²SCAN relaxation in a fixed cell for the elastic constants, 7 runs (6 atoms, 15×15×15 k-mesh): from 33 s (3 steps) to 4.2 min (5 steps) on 16 vCPUs, summing to 14 min.", "HSEsol relaxation in a fixed cell for the elastic constants, 6 runs (6 atoms, 144 k-points): from 2.1 min (5 steps) to 5.6 min (4 steps) on 16 vCPUs, summing to 19 min.", "r²SCAN single point for the elastic constants, 12 runs (6 atoms): from 13 s (144 k-points) to 22 s (192 k-points) on 4 vCPUs (Intel Xeon), summing to 3.6 min.", "r²SCAN single point for the elastic constants, 6 runs (6 atoms, 15×15×15 k-mesh): 19 to 62 s each on 16 vCPUs, summing to 3.8 min.", "HSEsol single point for the elastic constants, 6 runs (6 atoms, 192 k-points): 60 s to 4.4 min each on 16 vCPUs, summing to 13 min.", "Together these used 14 vCPU-hours."]}}